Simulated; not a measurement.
{"material": "amorphous Hf₆₁La₂₃Si₁₆ oxide", "family": "amorphous high-κ oxides", "design": {"base": "Hf", "second": "Si", "second_percent": 16, "third": "La", "third_percent": 23, "fourth": null, "fourth_percent": 0, "nitrogen": 0}, "nominal_atomic_percent": {"Hf": 21.14, "La": 7.97, "O": 65.34, "Si": 5.55}, "method": "One cell of this glass, which learned potentials quenched from the melt and DFT then relaxed. One cell's values scatter about the glass's. Springs kept the hot anions from pairing. So fast a quench leaves more disorder than a real glass has, and the composition may really crystallise or unmix. VASP then calculated the cells in r²SCAN+rVV10 at one k-point, without spin. A cell counts as relaxed if no force is over 0.15 eV/Å. A learned potential proposes how the ions follow a strain or a field, and directions in which it slides are pinned. That can leave one cell's modulus a fifth too high. The moduli are Voigt's averages, an upper bound. Neighbours are counted within 1.32 times the cation's usual distance to its three nearest anions, and their means are over the cations. The mean bond length averages each kind of bond's median. The formation energy is from the elements' crystals and molecules, whose runs had their own cutoff and k-meshes, with no correction. The electrons' responses are plain r²SCAN's. The spectrum is of independent electrons on a finer mesh, with the empty bands raised by HSE06's shift. Tauc's line is fitted where α is 30,000 to 200,000 per cm, and no gap is given where it ends well below the cells' lowest transitions. The index is at 633 nm, from ε∞ in a finite field, with that spectrum's dispersion.", "check_against_measurements": {"summary": "Against measurements on dense films and bulk glasses of oxides and oxynitrides, this method's mean error, and its root-mean-square error in a change, were: density 1% low and 5% (45 cases); Young's modulus 18% low and 21% (29 cases); index 1% high and 3% (34 cases); dielectric constant κ 3% low and 37% (76 cases); Tauc gap 13% low and 23% (31 cases, and 1 with no value). Over amorphous materials of all sorts, they were 1% high and 2% for 50 bond lengths, and 1% high and 13% for 53 coordination numbers. No formation energy or thermal conductivity was compared.", "properties": {"density": {"bar": "met", "least_change_taken_as_resolved": "12%"}, "Young's modulus": {"bar": "missed, with an error in a change of 21% (23% among films), against a bar of 11% and 64% for predicting no change", "least_change_taken_as_resolved": "26%"}, "refractive index": {"bar": "missed, with an error in a change of 4.1% among films, against a bar of 3.5% and 19% for predicting no change", "least_change_taken_as_resolved": "7%"}, "dielectric constant κ": {"bar": "missed, with an error in a change of 37% (45% among films), against a bar of 15% and 90% for predicting no change", "least_change_taken_as_resolved": "57%"}, "Tauc gap": {"bar": "missed, with an error in a change of 23%, against a bar of 9% and 39% for predicting no change", "least_change_taken_as_resolved": "26%"}, "mean bond length": {"bar": "missed, with an error in a change of 2.7% among films, against a bar of 2% and 22% for predicting no change", "least_change_taken_as_resolved": "4%"}, "mean coordination number": {"bar": "missed, with an error in a change of 13% (15% among films), against a bar of 10% and 69% for predicting no change", "least_change_taken_as_resolved": "17%"}}}, "atoms_in_the_cell": {"Hf": 21, "La": 8, "O": 66, "Si": 6}, "density_g_per_cm3": 7.573, "youngs_modulus_gpa": 134.049, "mean_coordination": 6.314, "mean_bond_length_angstrom": 2.17, "formation_energy_ev_per_atom": -3.634, "static_dielectric_constant": 17.118, "refractive_index": 1.993, "tauc_gap_ev": 5.578, "bulk_modulus_gpa": 117.68, "shear_modulus_gpa": 51.158, "electronic_dielectric_constant": 3.871, "hse06_gap_between_levels_at_gamma_ev": 5.271, "failures": [], "structure_from_the_learned_potential": {"cubic_cell_side_angstrom": 11.063, "positions_angstrom": {"Hf": [[1.658, 0.226, 10.339], [9.014, 0.888, 0.665], [7.817, 8.592, 6.85], [4.193, 0.335, 5.178], [4.418, 8.596, 8.75], [4.516, 7.644, 5.596], [7.693, 5.268, 0.591], [2.063, 10.191, 7.443], [2.332, 1.392, 2.541], [6.129, 2.621, 2.481], [7.326, 8.173, 10.407], [3.428, 3.948, 4.936], [9.356, 5.296, 5.753], [0.079, 4.252, 0.724], [5.922, 10.858, 0.311], [9.571, 6.461, 9.263], [0.368, 7.997, 5.831], [3.262, 3.561, 0.162], [9.47, 10.009, 4.068], [9.907, 2.421, 3.409], [6.295, 5.39, 4.237]], "La": [[0.465, 1.785, 6.17], [10.993, 9.008, 1.166], [6.274, 5.367, 7.791], [4.149, 1.98, 8.234], [9.641, 10.894, 8.531], [2.332, 5.277, 8.296], [4.274, 7.291, 1.422], [7.684, 1.884, 6.027]], "O": [[9.284, 7.767, 10.85], [6.716, 4.64, 2.318], [9.095, 8.352, 8.364], [2.976, 7.52, 9.912], [9.604, 4.83, 10.52], [2.384, 8.173, 4.995], [0.947, 0.548, 8.418], [5.379, 1.312, 6.398], [2.722, 10.599, 3.79], [0.29, 9.932, 6.519], [9.627, 1.703, 7.337], [5.008, 6.9, 3.702], [7.854, 10.506, 6.894], [8.303, 6.172, 4.168], [6.691, 7.041, 0.885], [1.492, 4.268, 10.325], [4.228, 6.917, 7.626], [5.655, 0.736, 3.695], [4.044, 4.108, 9.262], [6.436, 8.314, 8.479], [3.999, 5.163, 0.987], [9.275, 5.709, 1.804], [2.137, 5.154, 4.028], [1.688, 2.938, 1.391], [0.521, 6.643, 9.49], [1.809, 10.991, 1.244], [0.035, 6.162, 6.545], [9.432, 8.353, 5.517], [3.281, 2.023, 4.294], [7.047, 1.095, 1.37], [3.156, 10.268, 9.206], [9.311, 8.249, 2.674], [4.27, 2.177, 1.581], [5.293, 9.038, 10.601], [6.674, 3.021, 8.305], [7.518, 9.889, 3.956], [2.698, 0.712, 6.492], [5.059, 9.522, 4.618], [2.552, 3.533, 6.694], [6.834, 3.511, 10.984], [5.271, 3.611, 4.066], [4.034, 9.441, 6.89], [7.349, 4.473, 5.797], [5.765, 1.258, 9.954], [7.89, 2.468, 3.569], [0.984, 5.905, 1.609], [9.709, 10.854, 2.231], [9.612, 0.787, 4.789], [8.688, 5.766, 7.554], [2.892, 1.734, 10.193], [1.655, 8.094, 7.724], [10.992, 4.108, 2.923], [2.252, 8.386, 2.266], [8.369, 1.615, 9.899], [0.884, 9.226, 10.032], [9.811, 2.6, 1.306], [0.407, 9.229, 3.907], [0.702, 1.619, 3.669], [4.626, 5.395, 5.717], [10.616, 0.187, 10.754], [5.551, 9.782, 2.009], [7.477, 6.156, 9.751], [6.473, 7.292, 5.959], [10.81, 6.451, 3.922], [9.983, 3.5, 5.254], [7.726, 10.173, 10.876]], "Si": [[9.346, 6.712, 3.045], [2.043, 9.14, 3.657], [0.836, 5.421, 3.145], [6.967, 2.412, 9.778], [1.492, 7.912, 9.367], [6.036, 10.201, 3.481]]}}, "structure_relaxed_by_dft": {"cubic_cell_side_angstrom": 11.008, "positions_angstrom": {"Hf": [[1.589, 0.23, 10.305], [8.92, 0.839, 0.724], [7.875, 8.288, 6.837], [4.217, 0.267, 5.208], [4.357, 8.605, 8.662], [4.489, 7.611, 5.533], [7.636, 5.305, 0.594], [1.969, 10.174, 7.379], [2.373, 1.382, 2.553], [6.122, 2.673, 2.412], [7.296, 8.204, 10.292], [3.451, 3.891, 4.902], [9.328, 5.351, 5.693], [0.04, 4.214, 0.689], [5.802, 10.832, 0.326], [9.506, 6.465, 9.268], [0.446, 7.839, 5.829], [3.23, 3.54, 0.139], [9.362, 9.951, 4.339], [9.906, 2.317, 3.327], [6.275, 5.399, 4.234]], "La": [[0.438, 1.925, 6.169], [10.91, 9.059, 1.263], [6.178, 5.354, 7.772], [4.104, 1.981, 8.185], [9.519, 10.896, 8.467], [2.289, 5.268, 8.222], [4.229, 7.263, 1.379], [7.631, 1.983, 5.886]], "O": [[9.208, 7.64, 10.895], [6.672, 4.693, 2.314], [8.9, 8.446, 8.582], [2.995, 7.482, 9.882], [9.511, 4.789, 10.415], [2.391, 8.07, 4.944], [0.846, 0.549, 8.377], [5.429, 1.169, 6.471], [2.748, 10.512, 3.801], [0.198, 9.781, 6.489], [9.471, 1.764, 7.306], [4.933, 6.844, 3.657], [8.202, 10.154, 6.32], [8.263, 6.106, 4.085], [6.637, 7.066, 0.852], [1.461, 4.226, 10.229], [4.185, 6.914, 7.557], [5.67, 0.732, 3.731], [4.028, 4.112, 9.201], [6.365, 8.348, 8.344], [4.017, 5.1, 0.994], [9.268, 5.664, 1.768], [2.161, 5.073, 3.984], [1.677, 2.892, 1.369], [0.506, 6.619, 9.485], [1.795, 10.945, 1.254], [0.14, 5.997, 6.601], [9.465, 7.971, 5.521], [3.359, 1.979, 4.288], [6.964, 1.067, 1.388], [3.09, 10.246, 9.127], [9.322, 8.22, 2.737], [4.255, 2.128, 1.562], [5.257, 9.029, 10.495], [6.637, 3.074, 8.307], [7.534, 9.805, 3.655], [2.651, 0.742, 6.452], [5.128, 9.439, 4.613], [2.551, 3.507, 6.657], [6.782, 3.475, 0.021], [5.331, 3.57, 4.094], [3.944, 9.441, 6.787], [7.372, 4.484, 5.818], [5.705, 1.277, 9.907], [7.882, 2.496, 3.481], [1.007, 5.849, 1.575], [9.676, 10.976, 2.396], [9.607, 0.86, 4.822], [8.584, 6.155, 7.409], [2.868, 1.711, 10.131], [1.66, 8.054, 7.728], [10.949, 4.036, 2.859], [2.187, 8.352, 2.241], [8.309, 1.603, 9.875], [0.902, 9.181, 10.054], [9.765, 2.575, 1.234], [0.389, 9.199, 3.951], [0.793, 1.663, 3.74], [4.596, 5.358, 5.698], [10.508, 0.123, 10.73], [5.352, 9.77, 1.996], [7.395, 6.135, 9.673], [6.448, 7.183, 5.856], [10.788, 6.346, 3.925], [9.933, 3.542, 5.182], [7.661, 10.147, 10.871]], "Si": [[9.341, 6.669, 3.015], [2.007, 9.085, 3.648], [0.859, 5.334, 3.099], [6.921, 2.423, 9.767], [1.497, 7.873, 9.38], [6.017, 10.155, 3.419]]}}, "run_times": ["melt and quench on the learned potential PET-MAD-S 1.6 (with VASP's single points, to correct its pressure), 6 runs (98 to 101 atoms): 7,805 to 11,531 s each on 4 vCPUs (AMD EPYC).", "r²SCAN+rVV10 relaxation in VASP, 6 runs (98 to 101 atoms): 400 to 1,112 s each on 16 vCPUs (AMD EPYC, Intel Xeon).", "r²SCAN response to a field in VASP, 4 runs (98 to 101 atoms): 1,724 to 3,874 s each on 16 vCPUs (AMD EPYC, Intel Xeon).", "r²SCAN+rVV10 force constants in VASP, 4 runs (98 to 101 atoms): 1,239 to 2,567 s each on 16 vCPUs (AMD EPYC, Intel Xeon).", "r²SCAN+rVV10 elastic constants in VASP, 6 runs (98 to 101 atoms): 1,109 to 2,862 s each on 16 vCPUs (AMD EPYC, Intel Xeon).", "HSE06 levels in VASP, 4 runs (98 to 101 atoms): 361 to 648 s each on 16 vCPUs (AMD EPYC).", "r²SCAN optical spectrum in VASP, 4 runs (98 to 101 atoms): 845 to 1,462 s each on 16 vCPUs (AMD EPYC, Intel Xeon)."]}